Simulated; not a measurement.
{"material": "amorphous Si₀.₆La₀.₄O₁.₈ on monolayer MoTe₂", "family": "amorphous insulators on monolayer channels", "design": {"channel": "MoTe2", "host": "Si", "guest": "La", "share": 0.4, "nitrogen": 0}, "what": "one periodic stack of amorphous Si₀.₆La₀.₄O₁.₈ and monolayer MoTe₂, with two interfaces", "formula": "La20Mo12H8O94Si30Te24", "method": "A stack is periodic, with one perfect trigonal prismatic sheet of 12 formula units between the two faces of a film of the insulator. The film was melted and quenched alone by the learned potential PET-MAD, with every mass set to 25 u, and four hydrogens on each face, which extra anions balance (two H₂O in an oxide). Restraints kept it within 21 Å, the anions apart, and each hydrogen on an anion near its face. That potential, with D3's dispersion, laid the sheet on the film and set the stack's height. Then r²SCAN+rVV10 relaxed its atoms for up to about eight steps at Γ, and r²SCAN at one other k-point lined up the sheet and the film's middle by the potentials at their atoms. The insulator's edges are medians over 6 cells of the glass alone, which PET-MAD quenched and r²SCAN relaxed. They are from PBE0 with 1/ε∞ of exact exchange, in one snapshot of PET-MAD's zero-point and 300 K vibrations. The sheet is cut from the 2H crystal, as r²SCAN+rVV10 relaxes that. Its edges are the free sheet's in HSE06, each moved as spin–orbit coupling moves r²SCAN's. The code is our DFT code, but for the crystal, the spin–orbit shifts and the glass's ε∞, which are VASP's.", "check_against_measurements": {"summary": "This method failed its check, against 20 barriers for holes by photoemission on MoS₂ and WS₂ of one or more layers. A change of insulator was 1.31 eV off (root mean square), where 0.5 was allowed and predicting no change gives 1.28. The values were 1.0 eV off, and the worst, one each of TiO₂ and ZnO, 2.5 eV. Three changes of channel on silica were 0.95 eV off, against 0.57. Six conduction edges by internal photoemission were from 0.4 eV too low to 1.4 eV too high. These figures are from before hydrogen was tethered to the anions in the melt. The channel's gap, which the barrier for electrons subtracts, is unchecked, as are the density, the permittivity and the bonds.", "properties": {}}, "caveats": ["The barriers rest on the dipoles of the film's faces, which the potential and the assumed amount of hydrogen set, and the standard errors leave that out. The potential feels no long-range field, and nothing keeps a film unpolarised. So a stack's barriers are for the film's middle, between faces whose own can differ by 2 eV. An insulator that is grown on a sheet may meet it quite differently, and its screening of the sheet's gap isn't included.", "A stack has a gap if r²SCAN gives it over 0.3 eV at its one k-point. The others are averaged in, and the mean is unsound if they are the majority.", "By our own rule, a cell is partly crystallised if its cations' strongest Bragg peak is over half a perfect crystal's. Glassy ones have 0.15 to 0.4 of it, and some lie between.", "The hybrid's gaps of these glasses can miss those of real films by about 2 eV either way. Silica's is 9.9 eV against a measured 8.9 (Afanas'ev and Stesmans, 2000).", "The quick quench leaves defects in some films, such as molecules of water, or silicon with under four anions."], "against_photoemission": "This very pair wasn't compared. In the check's SiO₂ on multilayer MoTe₂, the insulator's conduction edge over the channel's valence edge is 0.28 eV below one group's measured value. This design may miss by another amount.", "this_stack": {"electron_barrier_ev": 2.611, "hole_barrier_ev": 3.369, "r2scan_gap_at_one_k_point_ev": 1.513}, "mean_of_all_stacks": {"electron_barrier_ev": 2.613, "hole_barrier_ev": 3.368, "percent_with_a_gap": 100.0}, "partly_crystallised": false, "strongest_bragg_peak_of_the_cations": 0.17, "closest_pair_across_without_hydrogen": {"atoms": "Te–O", "angstrom": 3.1}, "hydrogens_on_no_anion": 0, "oxygens_with_two_or_more_hydrogens": 1, "silicons_with_under_four_anions": 0, "quench_ps": 15.0, "structure_from_learned_potential": {"lattice_angstrom": [[12.271, 0.0, 0.0], [-6.135, 10.627, 0.0], [0.0, 0.0, 27.062]], "sites_fractional": [["Mo", 0.1863, 0.6456, 0.0668], ["Te", 0.8514, 0.3111, 0.0015], ["Te", 0.851, 0.3136, 0.1339], ["Mo", 0.352, 0.9798, 0.0679], ["Te", 0.0189, 0.644, 0.9998], ["Te", 0.0205, 0.6458, 0.132], ["Mo", 0.1865, 0.1451, 0.0677], ["Te", 0.8516, 0.8115, 0.0004], ["Te", 0.8535, 0.8105, 0.131], ["Mo", 0.3516, 0.4783, 0.0687], ["Te", 0.0187, 0.1458, 0.0014], ["Te", 0.0183, 0.1444, 0.1326], ["Mo", 0.5186, 0.8128, 0.0683], ["Te", 0.1841, 0.4765, 0.002], ["Te", 0.1851, 0.4803, 0.1345], ["Mo", 0.5187, 0.3122, 0.0684], ["Te", 0.1874, 0.9803, 0.0006], ["Te", 0.1843, 0.9775, 0.1342], ["Mo", 0.6852, 0.6437, 0.0668], ["Te", 0.3526, 0.3127, 0.0019], ["Te", 0.3516, 0.3115, 0.1348], ["Mo", 0.8505, 0.978, 0.0667], ["Te", 0.5181, 0.6452, 0.0024], ["Te", 0.5204, 0.6457, 0.1343], ["Mo", 0.6848, 0.1451, 0.068], ["Te", 0.3531, 0.8141, 0.0014], ["Te", 0.3508, 0.8121, 0.1339], ["Mo", 0.852, 0.479, 0.0669], ["Te", 0.5189, 0.146, 0.0016], ["Te", 0.5184, 0.1454, 0.1345], ["Mo", 0.0211, 0.8123, 0.0659], ["Te", 0.6836, 0.4759, 0.001], ["Te", 0.6868, 0.48, 0.1339], ["Mo", 0.0179, 0.3127, 0.0682], ["Te", 0.6835, 0.9784, 0.0012], ["Te", 0.6862, 0.9786, 0.1345], ["O", 0.5702, 0.0926, 0.606], ["Si", 0.7931, 0.0688, 0.4553], ["O", 0.1221, 0.8189, 0.6526], ["O", 0.4969, 0.2433, 0.2786], ["Si", 0.06, 0.7225, 0.2769], ["O", 0.9972, 0.8019, 0.307], ["O", 0.9538, 0.6925, 0.5503], ["O", 0.8661, 0.566, 0.3779], ["Si", 0.7067, 0.2229, 0.6018], ["O", 0.6086, 0.0903, 0.8577], ["O", 0.507, 0.4724, 0.3114], ["O", 0.3603, 0.9925, 0.8435], ["O", 0.8432, 0.9848, 0.4827], ["Si", 0.565, 0.8461, 0.4885], ["O", 0.4832, 0.3216, 0.7602], ["O", 0.2284, 0.6852, 0.6188], ["Si", 0.029, 0.7743, 0.5034], ["Si", 0.5715, 0.2752, 0.5316], ["O", 0.0582, 0.057, 0.676], ["Si", 0.9566, 0.998, 0.5165], ["O", 0.8358, 0.604, 0.8003], ["Si", 0.9487, 0.0671, 0.3709], ["O", 0.7075, 0.317, 0.5589], ["O", 0.0207, 0.5226, 0.4474], ["Si", 0.7855, 0.7275, 0.6982], ["La", 0.2828, 0.6808, 0.2951], ["O", 0.8502, 0.1004, 0.3998], ["O", 0.7833, 0.6176, 0.8936], ["O", 0.2007, 0.929, 0.3753], ["O", 0.2837, 0.0786, 0.5296], ["O", 0.0017, 0.5956, 0.738], ["O", 0.244, 0.7526, 0.7129], ["Si", 0.5715, 0.9362, 0.7426], ["O", 0.3807, 0.2467, 0.8411], ["O", 0.0394, 0.448, 0.6041], ["La", 0.2219, 0.0783, 0.436], ["O", 0.5762, 0.3926, 0.5035], ["O", 0.964, 0.7071, 0.4507], ["La", 0.9375, 0.3828, 0.5205], ["Si", 0.146, 0.2678, 0.5445], ["O", 0.1749, 0.8208, 0.5032], ["O", 0.9474, 0.6843, 0.2334], ["O", 0.4308, 0.5429, 0.4261], ["Si", 0.0203, 0.9883, 0.7317], ["Si", 0.158, 0.1849, 0.647], ["O", 0.4363, 0.0037, 0.3491], ["La", 0.9216, 0.3088, 0.673], ["O", 0.8852, 0.2288, 0.7598], ["La", 0.6009, 0.1496, 0.4037], ["O", 0.4759, 0.2506, 0.5785], ["La", 0.6652, 0.4196, 0.325], ["O", 0.2781, 0.4959, 0.6249], ["La", 0.5853, 0.3634, 0.6847], ["Si", 0.4784, 0.97, 0.8395], ["O", 0.9116, 0.8414, 0.7234], ["O", 0.5044, 0.7825, 0.7423], ["O", 0.4575, 0.8319, 0.8495], ["O", 0.7971, 0.599, 0.7041], ["O", 0.6503, 0.6899, 0.7231], ["O", 0.4689, 0.1333, 0.6912], ["Si", 0.5298, 0.6967, 0.7002], ["O", 0.0346, 0.1905, 0.338], ["O", 0.3746, 0.9853, 0.439], ["O", 0.6061, 0.7427, 0.4758], ["O", 0.1859, 0.4465, 0.2807], ["La", 0.383, 0.6297, 0.8112], ["O", 0.077, 0.1387, 0.5103], ["O", 0.577, 0.9888, 0.6869], ["La", 0.9729, 0.0681, 0.2581], ["O", 0.9539, 0.0534, 0.7623], ["O", 0.191, 0.5825, 0.7839], ["Si", 0.3253, 0.1919, 0.5673], ["O", 0.2842, 0.7642, 0.3812], ["O", 0.8463, 0.0892, 0.6827], ["O", 0.4759, 0.7664, 0.2488], ["O", 0.8201, 0.1967, 0.5933], ["O", 0.4163, 0.7891, 0.4808], ["O", 0.1643, 0.1118, 0.2582], ["Si", 0.9179, 0.5608, 0.4315], ["O", 0.5928, 0.3473, 0.408], ["O", 0.4612, 0.4328, 0.6485], ["O", 0.5539, 0.7607, 0.6484], ["La", 0.2882, 0.062, 0.2999], ["O", 0.669, 0.5814, 0.4422], ["O", 0.8184, 0.1982, 0.479], ["O", 0.8702, 0.9487, 0.3335], ["Si", 0.488, 0.3824, 0.8145], ["O", 0.9271, 0.2419, 0.2561], ["La", 0.978, 0.3647, 0.3321], ["La", 0.383, 0.9449, 0.5226], ["O", 0.0935, 0.2252, 0.6026], ["O", 0.7892, 0.7678, 0.6418], ["Si", 0.7725, 0.5199, 0.8506], ["O", 0.2965, 0.1971, 0.3709], ["O", 0.3647, 0.9186, 0.6382], ["O", 0.7947, 0.4639, 0.4661], ["O", 0.6012, 0.9053, 0.5433], ["Si", 0.8514, 0.0889, 0.7425], ["O", 0.1216, 0.3709, 0.5201], ["O", 0.4003, 0.5594, 0.709], ["Si", 0.855, 0.5487, 0.7487], ["O", 0.142, 0.0042, 0.7579], ["La", 0.2627, 0.6006, 0.433], ["O", 0.157, 0.4469, 0.3802], ["O", 0.7619, 0.645, 0.2991], ["O", 0.7304, 0.2982, 0.6532], ["La", 0.3066, 0.3937, 0.346], ["Si", 0.4921, 0.0391, 0.6583], ["O", 0.4523, 0.4895, 0.8182], ["O", 0.6399, 0.9715, 0.45], ["O", 0.6228, 0.419, 0.8406], ["O", 0.2918, 0.2972, 0.5463], ["O", 0.7481, 0.2833, 0.3503], ["O", 0.2528, 0.1454, 0.6208], ["O", 0.657, 0.7279, 0.3827], ["O", 0.3424, 0.6342, 0.9013], ["O", 0.4959, 0.9864, 0.7751], ["La", 0.8758, 0.7809, 0.3818], ["Si", 0.5779, 0.6436, 0.4302], ["Si", 0.6544, 0.4453, 0.4526], ["Si", 0.8765, 0.7456, 0.2652], ["O", 0.5421, 0.1595, 0.497], ["O", 0.7117, 0.9893, 0.7641], ["Si", 0.1421, 0.6131, 0.7351], ["O", 0.0077, 0.9007, 0.503], ["O", 0.0136, 0.0126, 0.4083], ["O", 0.1285, 0.5135, 0.6902], ["O", 0.3996, 0.6228, 0.3364], ["O", 0.2291, 0.3077, 0.6833], ["Si", 0.1717, 0.5371, 0.6303], ["O", 0.0511, 0.5963, 0.2986], ["La", 0.7205, 0.9391, 0.6127], ["La", 0.9867, 0.8435, 0.6075], ["O", 0.7703, 0.3976, 0.7465], ["O", 0.2035, 0.8255, 0.2656], ["Si", 0.2354, 0.7942, 0.656], ["Si", 0.3461, 0.4486, 0.6651], ["O", 0.8333, 0.4335, 0.8619], ["La", 0.5836, 0.6845, 0.2989], ["La", 0.7523, 0.259, 0.8164], ["O", 0.9073, 0.9696, 0.5725], ["Si", 0.3214, 0.9099, 0.3863], ["O", 0.846, 0.8434, 0.2403], ["La", 0.3448, 0.0833, 0.7739], ["H", 0.4688, 0.2969, 0.2639], ["H", 0.8776, 0.2534, 0.2312], ["H", 0.1592, 0.4098, 0.2485], ["H", 0.5075, 0.8293, 0.2233], ["H", 0.3891, 0.7273, 0.8953], ["H", 0.8551, 0.7007, 0.8917], ["H", 0.3887, 0.6183, 0.9266], ["H", 0.3861, 0.2324, 0.8758]]}, "structure_after_r2scan": {"lattice_angstrom": [[12.271, 0.0, 0.0], [-6.135, 10.627, 0.0], [0.0, 0.0, 27.062]], "sites_fractional": [["Mo", 0.1666, 0.5858, 0.0677], ["Te", 0.833, 0.2546, 0.0012], ["Te", 0.8336, 0.2558, 0.1332], ["Mo", 0.3332, 0.9252, 0.0694], ["Te", 0.0018, 0.5893, 0.0009], ["Te", 0.0014, 0.5874, 0.134], ["Mo", 0.1688, 0.0872, 0.068], ["Te", 0.8354, 0.7556, 0.0024], ["Te", 0.8326, 0.752, 0.133], ["Mo", 0.3317, 0.4208, 0.0682], ["Te", 0.001, 0.0879, 0.0018], ["Te", 0.001, 0.0893, 0.1323], ["Mo", 0.5029, 0.7569, 0.0691], ["Te", 0.1675, 0.4217, 0.0005], ["Te", 0.1665, 0.4213, 0.135], ["Mo", 0.5047, 0.2568, 0.0683], ["Te", 0.169, 0.9225, 0.0012], ["Te", 0.1665, 0.9227, 0.1362], ["Mo", 0.667, 0.5843, 0.0673], ["Te", 0.3358, 0.255, 0.0022], ["Te", 0.3359, 0.2555, 0.1344], ["Mo", 0.8318, 0.9209, 0.068], ["Te", 0.5007, 0.5881, 0.0032], ["Te", 0.5012, 0.5869, 0.1346], ["Mo", 0.6664, 0.0861, 0.0679], ["Te", 0.3347, 0.7589, 0.004], ["Te", 0.3322, 0.7546, 0.1347], ["Mo", 0.8331, 0.4229, 0.0672], ["Te", 0.5004, 0.0883, 0.0018], ["Te", 0.5026, 0.0898, 0.1354], ["Mo", 0.0042, 0.7567, 0.0682], ["Te", 0.6673, 0.4203, 1.0], ["Te", 0.6694, 0.4225, 0.1353], ["Mo", 0.0022, 0.2576, 0.0673], ["Te", 0.6665, 0.9205, 0.0011], ["Te", 0.6688, 0.9226, 0.1356], ["O", 0.5655, 0.1134, 0.6065], ["Si", 0.7979, 0.0859, 0.456], ["O", 0.1189, 0.8396, 0.6439], ["O", 0.5099, 0.2576, 0.2782], ["Si", 0.0782, 0.7479, 0.2759], ["O", 0.0214, 0.8344, 0.3044], ["O", 0.9617, 0.6756, 0.5402], ["O", 0.8721, 0.584, 0.3725], ["Si", 0.7102, 0.234, 0.6027], ["O", 0.6062, 0.1008, 0.8559], ["O", 0.5205, 0.4898, 0.3123], ["O", 0.3566, 0.0059, 0.8448], ["O", 0.8528, 0.0169, 0.4907], ["Si", 0.5718, 0.8641, 0.4903], ["O", 0.4718, 0.3324, 0.7597], ["O", 0.222, 0.6986, 0.6159], ["Si", 0.0363, 0.78, 0.4986], ["Si", 0.5837, 0.3012, 0.5331], ["O", 0.0664, 0.0769, 0.6799], ["Si", 0.9568, 0.9974, 0.5192], ["O", 0.8299, 0.6123, 0.8007], ["Si", 0.9595, 0.0808, 0.373], ["O", 0.7179, 0.3328, 0.56], ["O", 0.0239, 0.5184, 0.4326], ["Si", 0.7714, 0.7304, 0.6967], ["La", 0.294, 0.6981, 0.2914], ["O", 0.858, 0.1098, 0.4012], ["O", 0.783, 0.6233, 0.8947], ["O", 0.2116, 0.9438, 0.3769], ["O", 0.3027, 0.1022, 0.5336], ["O", 0.9844, 0.5989, 0.7339], ["O", 0.2249, 0.7624, 0.7093], ["Si", 0.5658, 0.9533, 0.7427], ["O", 0.3698, 0.2616, 0.8414], ["O", 0.042, 0.4587, 0.5989], ["La", 0.234, 0.0918, 0.4394], ["O", 0.6008, 0.4239, 0.5049], ["O", 0.994, 0.7206, 0.4433], ["La", 0.9441, 0.4015, 0.5144], ["Si", 0.1427, 0.2657, 0.5459], ["O", 0.1836, 0.8548, 0.5046], ["O", 0.9674, 0.7107, 0.2321], ["O", 0.4701, 0.5761, 0.432], ["Si", 0.0142, 0.9893, 0.7305], ["Si", 0.1644, 0.1991, 0.6493], ["O", 0.4494, 0.0307, 0.3504], ["La", 0.9356, 0.3012, 0.6648], ["O", 0.8934, 0.2362, 0.7529], ["La", 0.6131, 0.1776, 0.4067], ["O", 0.4906, 0.2857, 0.5802], ["La", 0.6783, 0.4406, 0.3223], ["O", 0.2785, 0.513, 0.6245], ["La", 0.5781, 0.3677, 0.6844], ["Si", 0.4733, 0.9821, 0.839], ["O", 0.907, 0.8456, 0.7147], ["O", 0.4982, 0.8, 0.7423], ["O", 0.4516, 0.8429, 0.8463], ["O", 0.7781, 0.5997, 0.705], ["O", 0.6461, 0.7117, 0.7247], ["O", 0.4614, 0.1426, 0.6923], ["Si", 0.5237, 0.714, 0.7007], ["O", 0.0477, 0.2074, 0.3424], ["O", 0.3872, 0.9996, 0.4403], ["O", 0.633, 0.7737, 0.4843], ["O", 0.1846, 0.4626, 0.2792], ["La", 0.368, 0.6423, 0.8091], ["O", 0.0883, 0.1301, 0.5162], ["O", 0.5737, 0.0043, 0.6867], ["La", 0.0033, 0.1072, 0.261], ["O", 0.9378, 0.0428, 0.7625], ["O", 0.1753, 0.5928, 0.7809], ["Si", 0.3374, 0.2154, 0.5703], ["O", 0.3049, 0.7864, 0.3774], ["O", 0.8352, 0.076, 0.6811], ["O", 0.4928, 0.7733, 0.2511], ["O", 0.8126, 0.1923, 0.592], ["O", 0.4237, 0.7981, 0.4802], ["O", 0.2081, 0.186, 0.2719], ["Si", 0.9304, 0.5724, 0.4237], ["O", 0.6075, 0.381, 0.4078], ["O", 0.4625, 0.4529, 0.6524], ["O", 0.5467, 0.7761, 0.6485], ["La", 0.3038, 0.0803, 0.3024], ["O", 0.7074, 0.6193, 0.4479], ["O", 0.8123, 0.2174, 0.4732], ["O", 0.8903, 0.9688, 0.3324], ["Si", 0.4749, 0.396, 0.8133], ["O", 0.9314, 0.2586, 0.2631], ["La", 0.9921, 0.3828, 0.3419], ["La", 0.3949, 0.9637, 0.524], ["O", 0.0911, 0.2297, 0.6047], ["O", 0.7624, 0.7509, 0.6388], ["Si", 0.7602, 0.525, 0.85], ["O", 0.3108, 0.2092, 0.3742], ["O", 0.3618, 0.9309, 0.6371], ["O", 0.8131, 0.4831, 0.4624], ["O", 0.5955, 0.9292, 0.5443], ["Si", 0.8456, 0.0897, 0.7406], ["O", 0.1027, 0.3537, 0.5186], ["O", 0.3935, 0.5779, 0.7099], ["Si", 0.84, 0.5513, 0.7491], ["O", 0.1294, 0.9968, 0.7594], ["La", 0.3031, 0.6167, 0.422], ["O", 0.1733, 0.4368, 0.383], ["O", 0.7817, 0.6866, 0.2945], ["O", 0.7442, 0.3087, 0.6546], ["La", 0.2961, 0.3756, 0.3338], ["Si", 0.4873, 0.052, 0.6581], ["O", 0.4329, 0.499, 0.8149], ["O", 0.6462, 0.985, 0.4505], ["O", 0.6088, 0.4416, 0.8409], ["O", 0.2931, 0.3126, 0.5488], ["O", 0.7604, 0.3066, 0.3533], ["O", 0.2708, 0.1739, 0.6252], ["O", 0.6861, 0.7636, 0.3893], ["O", 0.3687, 0.6387, 0.9009], ["O", 0.4877, 0.0017, 0.7745], ["La", 0.8996, 0.8025, 0.3795], ["Si", 0.6139, 0.679, 0.4377], ["Si", 0.6752, 0.4744, 0.4531], ["Si", 0.902, 0.7828, 0.2613], ["O", 0.5462, 0.1844, 0.4979], ["O", 0.7053, 0.0095, 0.7658], ["Si", 0.1269, 0.6213, 0.7314], ["O", 0.983, 0.8842, 0.5011], ["O", 0.0221, 0.0263, 0.4118], ["O", 0.1197, 0.5245, 0.6865], ["O", 0.3946, 0.6305, 0.3412], ["O", 0.2261, 0.3263, 0.6841], ["Si", 0.1695, 0.5514, 0.6277], ["O", 0.0682, 0.6236, 0.3], ["La", 0.718, 0.9418, 0.6104], ["La", 0.9494, 0.7986, 0.6014], ["O", 0.7507, 0.4008, 0.7497], ["O", 0.2228, 0.8486, 0.2639], ["Si", 0.2275, 0.8085, 0.6522], ["Si", 0.3445, 0.4666, 0.6663], ["O", 0.8127, 0.4307, 0.8594], ["La", 0.5897, 0.6978, 0.3091], ["La", 0.7567, 0.2615, 0.8136], ["O", 0.9084, 0.9597, 0.5753], ["Si", 0.3358, 0.9287, 0.3866], ["O", 0.8973, 0.8933, 0.2332], ["La", 0.335, 0.0951, 0.7763], ["H", 0.4803, 0.3053, 0.2596], ["H", 0.8603, 0.2521, 0.2454], ["H", 0.1402, 0.4271, 0.2486], ["H", 0.5294, 0.8254, 0.2224], ["H", 0.4196, 0.7309, 0.904], ["H", 0.854, 0.7063, 0.8905], ["H", 0.41, 0.6033, 0.9204], ["H", 0.3708, 0.2521, 0.8767]]}, "definitions": "The barrier for holes is the channel's valence edge less the insulator's, and that for electrons is the insulator's conduction edge less the channel's. By our own rule, the glass's valence edge passes over one filled level for every 20 anions, which in oxides usually puts it 0.2 to 0.7 eV under the highest, and with nitrogen can put it further. Its conduction edge passes over up to as many empty levels that are spread over fewer than ten atoms.", "run_times": ["r²SCAN and HSE06 on the channel in our DFT code, 2 runs (3 to 12 atoms): 17 to 235 s each on 16 vCPUs (AMD EPYC, Intel Xeon).", "melt, quench and vibrations of the glass with PET-MAD, 6 runs (112 atoms): 1,949 to 2,708 s each on 4 vCPUs (AMD EPYC).", "r²SCAN relaxation of the glass in our DFT code, 6 runs (112 atoms): 209 to 543 s each on 16 vCPUs (AMD EPYC).", "levels of the glass in our DFT code, once with HSE06 and twice with dielectric-dependent PBE0, 6 runs (112 atoms): 307 to 638 s each on 16 vCPUs (AMD EPYC).", "melt and quench of the film with PET-MAD, 16 runs (152 atoms): 1,329 to 2,670 s each on 4 vCPUs (AMD EPYC, Intel Xeon).", "relaxation of the sheet on the film with PET-MAD and D3, 16 runs (188 atoms): 580 to 954 s each on 4 vCPUs (AMD EPYC).", "r²SCAN+rVV10 relaxation of the stack in our DFT code, 16 runs (188 atoms): 109 to 526 s each on 16 vCPUs (AMD EPYC, Intel Xeon)."]}